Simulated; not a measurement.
{"film": "amorphous In–Ga–Zn oxide (In:Ga:Zn = 2:3:1)", "defect": "one F in place of an O", "series": "F atoms in place of O in amorphous In–Ga–Zn oxide (In:Ga:Zn = 2:3:1), from site to site", "method": "Plane-wave PAW DFT in our DFT code, at the one k-point (¼, ¼, ¼) and at the film's own fixed lattice. r²SCAN found the structures, with the middle of a smooth cutoff at 330 eV in the searches and then at 540 eV. HSE06, DD-PBE0 and HISS are single points at those structures, at 510 eV. DD-PBE0 has 1/ε∞ = 0.282 of exact exchange, by the film's calculated ε∞, and HISS is a double range-separated hybrid. An even number of electrons was relaxed without spin, and then tested for a lower magnetic state in r²SCAN, but not in the hybrids. \"HSE06, relaxed\" is no single point, but has each structure converged again in HSE06. At each charge DFT relaxed starting structures about the site. Where a first round of those gave a form of the wanted sort, with an even number of electrons, a learned potential proposed more. The lowest form of that sort was taken, which needn't be the lowest in the cell. Where hops were searched, it then settled, step by step, into any lower minimum that it reaches with its charge kept, either over less than 0.2 eV or, if that minimum is no hop away, by a way no higher than its lowest hop. The film wasn't annealed about it. At +1 it's the ion F⁻ at the chosen O's site, or within 2.5 Å of it. At −1, r²SCAN searched for a form that traps two further electrons on metals, of which one lies within 4.2 Å of that site or of the ion. Where there is none, or the level (+1/−1) lies over the conduction edge, it's a shallow donor as far as this search shows, and any such trap is at most metastable. Its starts had the ion at or beside its site, so that form and level are for an ion that has had no time to diffuse away. Parting into a neutral vacancy and a distant ion is often lower, and is estimated apart, where both were calculated. That adds the vacancy's formation energy to that of the added ion that is its cell's lowest in r²SCAN, with no interaction or barrier. Charge 0 wasn't searched, since all three traps of one electron that we tested gave it to the band in a larger cell. A formation energy has the Fermi level at the same method's conduction edge, counts F from ½F₂ and O from ½O₂ at rest, and has Kumagai and Oba's correction for a charge's images. A level (q/q′) is the Fermi level at which those charges' lowest forms tie. Unless they say otherwise, levels are counted from the same method's conduction edge in the perfect cell, with its atoms at rest, so a positive one is in the band. The valence edge is that cell's highest filled level, and a level under it means that the holes would rather be in the band. Two charges' forms may lie at different places, and what is calculated from both then includes the energy of that move. The edges are from a 2×2×2 mesh through Γ. Electrons that spread over more than a quarter of the atoms are the band's, and give no value. Atoms' charges and spins, lengths and harmonic wavenumbers are r²SCAN's, the last with all but the defect's own atoms held. A free energy adds the ideal gases, those atoms' modes and an O₂'s spin states, less the chosen O's three modes for each O of the film that those atoms include or replace, and no other change in the film's vibrations or edges. To see whether the glass itself had relaxed, each of r²SCAN's forms was undone and relaxed, which can miss a gain. A form one hop away wasn't, and may include one. It's the end of a hop that was recorded, and others may end lower. In, Ga and Zn count as bonded to O, F or N within 2.65, 2.35 and 2.5 Å, and to Cl within 0.35 more. Two anions are bonded within 2.1 Å, or 2.3 with Cl. A metal's count of O leaves out an added O₂. Its bond to O is broken or made if it passes that length by 0.15 Å on both sides. Coordinates are in Å from the middle of the defect's anions, or from the O that has most of a lone hole, as are a form's distances to the chosen site and to other forms. The film's change leaves out any atom that is added or taken out, with its bonds.", "film's_making": "The film is modelled by 8 cubic, periodic and stoichiometric cells of 174 atoms, with no surface and no hydrogen of their own. A learned potential cooled each from a melt, at 10 K/ps from 1,900 to 700 K, at no pressure. r²SCAN relaxed the cells to zero pressure, though a cube keeps a shear stress of about 1 GPa, and aged them: it put a vacancy (neutral, and +2) or a proton at each O, or a hydride beside each metal atom, relaxed, undid that and relaxed again, and kept any form that was over 0.04 eV lower with no O–O or metal–metal bond. A wider search can still find lower ones. A sputtered or ALD film isn't made so, and its structure may differ.", "known_errors": "At 30 sites of ten such defects in three compositions, r²SCAN's search was repeated with up to twice the starts and other random shakes. Of their 55 forms, 51 kept their energy within 0.05 eV. The other four differed by 0.3 to 0.5 eV (20 to 35% of r²SCAN's mean gap), two each way, so a search can miss a lower form. The two that fell were among the five traps beside F or Cl, so the level (+1/−1) may well be too high, there by 0.15 eV. In cells four times as large, relaxed again in r²SCAN at the lower cutoff and with no new search, 55 formation energies moved by 0.13 eV, and 39 levels by 0.12 (root mean squares; both about 9% of that gap). Those of charged added O, of two holes and of two trapped electrons moved by up to 0.5. At the same structures, 16 r²SCAN levels differed in VASP by 0.04 eV, and 47 formation energies by 0.08 (root mean squares; 3 and 6% of that gap). From each method's conduction edge, 27 two-electron levels of added O, and of N, F or Cl in an O's place, lay on average 0.60 eV higher in r²SCAN than in the RPA with G₀W₀'s edge, and 0.42 higher in HSE06 (20 and 14% of G₀W₀'s gap). DD-PBE0's and HISS's differed from the RPA's by 2 and 4% of it (root mean squares).", "lab_check": "No energy or level of this defect in an amorphous film was compared with a measurement, so those and their trends with composition are unchecked. In crystals, the enthalpies of making ZnF₂ and GaF₃ from their metals' oxides and F₂, with O₂ given off, were compared with measured ones, at 298 K and with r²SCAN's harmonic modes. HSE06's were 2.5% off (0.05 eV for each F; a root mean square), within our bar of 0.2 eV, r²SCAN's and DD-PBE0's 3%, and HISS's 6%. In crystalline In₂O₃ and ZnO, r²SCAN's search found no form that traps further electrons. That agrees with measured films of In₂O₃ and (Mg,Zn)O, in which F is a shallow donor, though most of their F gives no carrier. HSE06's gap of amorphous InGaZnO₄ is 21% under measured ones, and DD-PBE0's and HISS's are 8 to 9% over.", "cell": {"atoms": "In24 Ga36 Zn12 O102", "side_Å": 12.92, "film's_density_g/cm³": 5.81}, "site": "cell 8, site 117 (In2Ga2), an O that was chosen at random, apart from its cell's others", "that_O_in_the_perfect_film": {"its_metals_(and_how_many_O_each_has)": "Ga at 1.95 Å (5 O), Ga at 2.12 Å (5 O), In at 2.13 Å (7 O), In at 2.30 Å (6 O)", "Bader_charge_e": -1.33, "electron's_potential_energy_over_the_mean_at_O_eV": -0.17, "atoms_within_3.5_Å_of_it_xyz": "O 0.00 0.00 0.00; Ga -1.19 1.44 0.57; Ga 1.00 -0.09 -1.87; In 1.63 0.60 1.23; In -0.58 -2.22 -0.07; O 0.08 -1.73 -1.99; O 2.39 0.88 -1.10; O -2.09 0.31 1.89; O -0.24 1.06 -2.68; O -0.17 2.23 1.90; O 0.78 -0.71 2.80; O -0.73 2.89 -0.60; O -2.48 -1.53 -1.16; Zn -1.64 -0.41 -2.68; Ga -1.04 -0.77 2.97; O -1.32 -2.38 1.87; O -2.89 1.61 -0.28; O 1.24 -3.05 0.90"}, "cell's_gap_eV": {"r²SCAN": 1.4, "HSE06": 2.5, "DD-PBE0": 3.52, "HISS": 3.47, "HSE06, relaxed": 2.58}, "calculated_static_permittivity_in_the_correction": 12.9, "charges": [{"charge": "+1", "starting_structures": "26", "it_is": "a fluoride ion", "its_anions": [{"atom": "F", "its_metals_(and_how_many_O_each_has)": "Ga at 2.01 Å (4 O), In at 2.23 Å (5 O), In at 2.47 Å (5 O)", "Bader_charge_e": -0.8}], "from_the_chosen_site_Å": 0.29, "film's_change": {"furthest_move": "O by 0.81 Å", "move_over_0.5_Å": "3 O, 2 Ga and 1 In", "bonds_broken": "1 In–O, 2 Ga–O and 1 Zn–O", "bonds_made": "3 Ga–O and 3 Zn–O"}, "atoms_within_3.5_Å_xyz": "F 0.00 0.00 0.00; Ga -1.21 1.51 0.54; In 1.72 0.72 1.21; In -0.31 -2.42 -0.37; O -1.96 0.25 1.80; O 0.01 2.12 1.80; O 0.35 -1.72 -2.22; O 0.97 -0.78 2.59; O -0.11 1.06 -2.70; Ga -0.86 -0.90 2.73; Ga 1.37 -0.21 -2.74; O -2.23 -1.69 -1.30; O 2.59 0.59 -1.61; O -1.05 -2.50 1.59; Zn -1.44 -0.48 -2.77; O -0.90 2.97 -0.60; O -2.81 1.42 -0.42; O 2.06 2.52 0.27; O 1.63 -3.00 0.59", "its_own_atoms'_wavenumbers_cm⁻¹": [333, 293, 220], "formation_energy_eV": {"r²SCAN": -0.86, "HSE06": -0.66, "DD-PBE0": -0.26, "HISS": -0.27, "HSE06, relaxed": -0.61}, "of_which_the_images'_correction_in_r²SCAN_eV": 0.12, "to_add_for_a_free_energy_eV": {"against": "1 bar of F₂ and 0.2 bar of O₂"}}, {"charge": "−1", "starting_structures": "50, of which 33 shared their charge with a band, or had no bond to hold it", "it_is": "a fluoride ion, with two electrons trapped near it", "its_anions": [{"atom": "F", "its_metals_(and_how_many_O_each_has)": "In at 2.14 Å (5 O), In at 2.27 Å (5 O)", "Bader_charge_e": -0.81}], "trapped_electrons": {"of_the_highest_filled_level": "In with 4 O has 25% (and gains 0.78 e), Ga with 4 O has 5% (and gains 0.15 e)", "closest_of_those_metals": "In–Ga at 3.11 Å, against 3.53 in the perfect film"}, "from_the_chosen_site_Å": 0.3, "film's_change": {"furthest_move": "O by 1.97 Å", "move_over_0.5_Å": "10 O, 3 Ga, 1 In and 1 Zn", "bonds_broken": "4 In–O, 2 Ga–O and 1 Zn–O", "bonds_made": "1 In–O, 6 Ga–O and 5 Zn–O"}, "atoms_within_3.5_Å_xyz": "F 0.00 0.00 0.00; In 1.49 1.01 1.16; In -0.27 -2.20 -0.50; Ga -1.69 1.95 0.68; O 0.72 -0.45 2.60; Ga -1.08 -0.78 2.42; O 0.37 -1.42 -2.35; O -2.25 0.39 1.61; O -0.24 2.39 1.75; O -2.15 -1.56 -1.35; O -1.15 -2.38 1.44; O -0.11 1.42 -2.71; Ga 1.35 0.12 -2.77; Zn -1.51 -0.13 -2.72; O 2.56 0.93 -1.64; O 1.61 -2.73 0.53; O 1.83 2.78 0.15; O 3.14 -0.31 1.13; O -1.31 3.17 -0.64", "its_own_atoms'_wavenumbers_cm⁻¹": [378, 214, 192], "trapped_electrons'_Kohn–Sham_level_from_the_conduction_edge_eV": {"r²SCAN": 0.0, "HSE06": -0.41, "DD-PBE0": -1.22, "HISS": -0.72, "HSE06, relaxed": -0.59}, "formation_energy_eV": {"r²SCAN": 0.26, "HSE06": 0.2, "DD-PBE0": -0.12, "HISS": 0.4, "HSE06, relaxed": 0.17}, "of_which_the_images'_correction_in_r²SCAN_eV": 0.06, "to_add_for_a_free_energy_eV": {"against": "1 bar of F₂ and 0.2 bar of O₂"}}], "between_the_charges'_forms_in_r²SCAN_Å": {"+1 and −1": 0.4}, "levels_from_the_conduction_edge_eV": {"(+1/−1)": {"r²SCAN": 0.56, "HSE06": 0.43, "DD-PBE0": 0.07, "HISS": 0.34, "HSE06, relaxed": 0.39}}, "stablest_of_these_charges_at_the_conduction_edge,_before_any_hop": {"r²SCAN": "+1", "HSE06": "+1", "DD-PBE0": "+1", "HISS": "+1", "HSE06, relaxed": "+1"}, "those_methods_agree_on_it": true, "formation_energy_of_this_site's_bare_vacancy,_before_any_settling_elsewhere,_by_charge_eV": {"+2": {"r²SCAN": 3.89, "HSE06": 4.21, "DD-PBE0": 5.16, "HISS": 5.62, "HSE06, relaxed": 4.29}, "0": {"r²SCAN": 4.06, "HSE06": 3.89, "DD-PBE0": 3.97, "HISS": 4.39, "HSE06, relaxed": 3.88}}, "energy_of_filling_it_from_½F₂,_with_electrons_at_the_conduction_edge_eV": {"from charge 0 to +1": {"r²SCAN": -4.93, "HSE06": -4.55, "DD-PBE0": -4.22, "HISS": -4.66, "HSE06, relaxed": -4.49}, "from charge +2 to +1": {"r²SCAN": -4.75, "HSE06": -4.87, "DD-PBE0": -5.41, "HISS": -5.9, "HSE06, relaxed": -4.9}}, "if_it_parts_into_that_vacancy_and_a_distant_ion": {"added_ions_compared_in_this_cell": 2, "formation_energy_of_the_lowest_at_−1_eV": {"r²SCAN": -3.22, "HSE06": -3.09, "DD-PBE0": -3.56, "HISS": -3.68, "HSE06, relaxed": -3.11}, "its_sum_with_the_neutral_vacancy's_eV": {"r²SCAN": 0.84, "HSE06": 0.8, "DD-PBE0": 0.41, "HISS": 0.71, "HSE06, relaxed": 0.77}, "that_sum_over_the_searched_form_at_−1_eV": {"r²SCAN": 0.58, "HSE06": 0.6, "DD-PBE0": 0.53, "HISS": 0.31, "HSE06, relaxed": 0.6}, "level_(+1/−1)_with_that_sum,_from_the_conduction_edge_eV": {"r²SCAN": 0.85, "HSE06": 0.73, "DD-PBE0": 0.33, "HISS": 0.49, "HSE06, relaxed": 0.69}}, "notes": ["At charge −1, in r²SCAN, the highest filled level lies over the conduction edge or within 0.3 eV of it, so in a larger cell the band may take its electrons.", "In r²SCAN, HSE06, DD-PBE0, HISS and relaxed HSE06 it's a shallow donor here, unless the ion can leave its site behind, and this form at −1 is at most metastable."], "note_on_the_runs": "A run of rough relaxations has up to four, with the time of all and the steps of the longest.", "run_times": ["rough r²SCAN relaxations of a search, in our DFT code, 38 runs (174 atoms): 93 to 3,210 s each on 4 vCPUs (AMD EPYC, Intel Xeon).", "relaxations with a learned potential, and not DFT (174 atoms): 9 s on one shared H100.", "r²SCAN relaxation and single point, in our DFT code, 5 runs (174 atoms): 250 to 622 s each on 8 vCPUs (AMD EPYC, Intel Xeon).", "single points in HSE06, DD-PBE0, HISS, with the search for lower states, in our DFT code, 3 runs (174 atoms): 42 to 46 s each on one H100.", "HSE06 relaxation and single point, in our DFT code, 3 runs (174 atoms): 24 to 25 s each on one H100.", "r²SCAN force constants by finite differences, in our DFT code, 3 runs (174 atoms): 269 to 464 s each on 8 vCPUs (AMD EPYC, Intel Xeon).", "the molecule F₂ in each method, with its modes, in our DFT code (2 atoms): 118 s on 8 vCPUs (AMD EPYC).", "the molecule O₂ in each method, in our DFT code (2 atoms): 42 s on one H200.", "single points in r²SCAN, HSE06, DD-PBE0, HISS, with the search for lower states, in our DFT code (174 atoms): 132 s on one H100.", "single points in HSE06, with the search for lower states, in our DFT code (174 atoms): 39 s on one H100."]}